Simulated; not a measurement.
{"title": "On bare bixbyite Y₂O₃(111), HfCl₄ converts the oxide: one Y atom leaves with Cl ligands, and the rest of the reagent stays", "sort": "conversion", "process": "A model of a step in thermal atomic layer etching. Materials and reagents are varied systematically, so this pair needn't be a known or workable etch.", "surface": "bare bixbyite Y₂O₃(111). The reacting atom is one of the top Y atoms, chosen for its low coordination. It starts with 5 O as neighbours.", "notation": "Each energy is that of its equation's right side less the left, so it's negative where energy is released. What isn't in square brackets is a gas.", "series": [{"series": "On oxides, HfCl₄ converts the oxide: a metal atom leaves with Cl ligands, and the rest of the reagent stays", "what_changes": "the surface", "here": "bare bixbyite Y₂O₃(111)"}, {"series": "On the (111) face of a bixbyite oxide, HfCl₄ converts the oxide: a metal atom leaves with Cl ligands, and the rest of the reagent stays", "what_changes": "the compound", "here": "Y₂O₃"}, {"series": "On bare bixbyite Y₂O₃(111), a reagent converts the oxide: one Y atom leaves with Cl ligands, and the rest of the reagent stays", "what_changes": "the reagent", "here": "HfCl₄"}, {"series": "On bare bixbyite Y₂O₃(111), MCl₄ converts the oxide: one Y atom leaves with Cl ligands, and the rest of the reagent stays", "what_changes": "the central atom M", "here": "Hf"}], "method": {"slab": "The slab was cut from the bulk crystal, with 3 trilayers, of which the lowest is held. Its back is bare and relaxed. For this record DFT relaxed all but the 40 held atoms of the slab's 120 (Y₄₈O₇₂), in a periodic cell of 14.97 by 14.97 Å at 120° (1.94 nm²) that is 27.5 Å high.", "dft": "Plane-wave PAW DFT in our DFT code, with a cutoff of 570 eV (around which the plane waves fade out), the Γ point alone, Gaussian smearing of 0.02 eV and a dipole correction. Each gas is one molecule in a box, at the same cutoff. Structures were converged on r²SCAN+rVV10's own forces, to 0.03 eV/Å unless a doubt says otherwise, by our optimiser, in which a learned potential only chooses the next point. Each energy is then a single point with a search for lower electronic states, magnetic ones included. The values in HSE06-D3(BJ), rev-vdW-DF2, RPBE and ωB97M-V are such single points on r²SCAN+rVV10's structures, and not those methods' own minima or saddles. RPBE has no dispersion term, so can put a state that dispersion binds, as it does a large adsorbed molecule, far too high.", "search": "Each changed surface was searched with the potential PET-MAD-S 1.6, learned from r²SCAN without spin, with D3(BJ) added, in 432 relaxations from random starts, short hot dynamics, ligands placed anew and hops of anions. Only forms in which every ligand is whole and bonded to some metal atom or the new centre, and no other metal atom has moved by over 1.6 Å, were counted. Those counts include a deeper search, from new starts and with more moves of anions, for the surface with 1 Hf in place of its Y atom, and 1 Cl adsorbed. Molecules' shapes and spins were searched with the learned potential OrbMol-v2. DFT relaxed the lowest one or few of each, and its own lowest is given. A lower form may exist."}, "known_errors": ["This sort of step hasn't been checked against measurements on surfaces.", "A search with twice the effort and another seed led DFT to a form of one of the changed surfaces over 0.1 eV lower in 11 of 46 repeated cases (by up to 1.33 eV). Those repeats were made without any deeper search. On halides, slabs with 1.5 to 2.1 times the atoms changed 12 cases' energies by 0.076 eV on average (2.1% of their mean size), and by at most 0.22. VASP, on the same structures and where it found the same total moments, changed 26 cases' energies by 0.035 eV on average (1.3% of their mean size), and by at most 0.18. A finer k-mesh changed 24 cases' energies by 0.007 eV on average (0.2% of their mean size), and by at most 0.08.", "With two or more ligands on the atom, one search alone can miss a far lower form. ", "Molecules and crystals passed our check of the changes between like cases, against measured or tabulated enthalpies, which include the vibrations that these energies lack. r²SCAN+rVV10's mean errors, with their shares of the enthalpies' mean size, were 0.17 eV (5%) for 19 sublimations of halides, 0.10 eV (9%) for 13 gaseous dimers and adducts, 0.31 eV (33%) for 9 gas reactions that each exchange two to four F for Cl (half of it from InF₃ alone) and 0.33 eV (35%) for 4 reactions that form gaseous acetylacetonates. In the first two groups its values mostly lie above the enthalpies. On r²SCAN+rVV10's structures the four shares were 4, 8, 50 and 52% in HSE06-D3(BJ); 11, 10, 39 and 46% in rev-vdW-DF2; 43, 42, 41 and 53% in RPBE; 4, 5, 35 and 24% in ωB97M-V.", "Energies are electronic ones, extrapolated to no smearing, with no zero-point, thermal or entropy terms and no spin–orbit coupling. They hold for this slab and coverage, and the slab's size wasn't varied for this case.", "These are differences between minima. No barrier was calculated, nor any decomposition of the ligands, and each gas is the one written molecule, though some would condense or form larger ones.", "A conversion counts from the free reagent and the bare surface, so it includes the binding of all that stays. The merely adsorbed reagent may lie far lower, so a negative value doesn't show that the oxide is etched."], "values": [{"quantity": "energy of the conversion", "definition": "[the starting surface] + HfCl₄ → [the surface with 1 Hf in place of its Y atom, and 1 Cl adsorbed] + YCl₃", "eV": {"r²SCAN+rVV10": -2.01, "HSE06-D3(BJ)": -2.0, "rev-vdW-DF2": -1.72, "RPBE": -1.6, "ωB97M-V": -2.22}, "agreement": "The 4 methods with dispersion agree on the sign, and span 0.50 eV, or 25% of r²SCAN+rVV10's value. RPBE, without dispersion, has the same sign as r²SCAN+rVV10."}], "states": {"about": "All of these are r²SCAN+rVV10's, unless a key names another method. An atom's number is its place in the cell, and a bonded neighbour is any atom within about 1.3 times the sum of the covalent radii. A slab's gap and edges are those of the whole thin slab at its k-points, surface states and underside included, so they aren't the material's own. Where a molecule has no bound empty level, its LUMO is a state of its box. The dipole is the whole cell's, and is positive where its positive end is on top. Numbers differ from state to state. Positions are those of the reacting atom, its ligands and their bonded neighbours, or of the atoms around a vacancy, with the vacuum along +z.", "each": [{"state": "the starting surface", "formula": "Y₄₈O₇₂", "bonded_neighbours_Å": {"Y106": "O115 2.18, O80 2.20, O111 2.24, O109 2.24, O88 2.40"}, "bonds_that_tie_it_to_the_surface_Å": {"Y106": [2.18, 2.2, 2.24, 2.24, 2.4]}, "bader_charges_e": {"Y106": 2.19}, "gap_eV": {"r²SCAN+rVV10": 3.51, "HSE06-D3(BJ)": 4.38}, "band_edges_from_the_vacuum_eV": {"r²SCAN+rVV10": {"highest_filled": -5.7, "lowest_empty": -2.19}, "HSE06-D3(BJ)": {"highest_filled": -6.37, "lowest_empty": -1.99}}, "dipole_e_Å": 0.0, "positions_Å": "O80 9.28 3.36 11.06; O88 9.46 0.75 12.39; Y106 9.36 3.00 13.22; O109 7.29 2.23 13.59; O111 9.39 5.20 13.59; O115 11.37 2.33 13.72"}, {"state": "HfCl₄", "formula": "HfCl₄", "bonded_neighbours_Å": {"Hf1": "Cl5 2.30, Cl4 2.30, Cl2 2.30, Cl3 2.30"}, "bader_charges_e": {"Hf1": 2.39, "Cl5": -0.6}}, {"state": "the surface with 1 Hf in place of its Y atom, and 1 Cl adsorbed", "formula": "HfY₄₇O₇₂Cl", "other_starts_relaxed_by_dft_lie_higher_by_eV": [0.11], "bonded_neighbours_Å": {"Hf120": "O114 2.00, O80 2.01, O108 2.04, O110 2.07, O88 2.21"}, "bonds_that_tie_it_to_the_surface_Å": {"Hf120": [2.0, 2.01, 2.04, 2.07, 2.21]}, "ligands'_bonds_to_metal_atoms_Å": ["Cl: Cl121–Y97 3.01, Cl121–Y99 2.84, Cl121–Y103 2.89"], "bader_charges_e": {"Hf120": 2.61, "Cl121": -0.82}, "gap_eV": {"r²SCAN+rVV10": 3.54, "HSE06-D3(BJ)": 4.4}, "band_edges_from_the_vacuum_eV": {"r²SCAN+rVV10": {"highest_filled": -6.0, "lowest_empty": -2.46}, "HSE06-D3(BJ)": {"highest_filled": -6.66, "lowest_empty": -2.26}}, "dipole_e_Å": -0.35, "positions_Å": "O80 9.28 3.37 11.07; O88 9.49 0.89 12.30; Y97 9.67 -3.32 12.88; Y99 7.52 -0.02 13.08; Y103 11.47 0.14 13.26; O108 7.49 2.33 13.54; O110 9.37 5.00 13.45; O114 11.20 2.46 13.63; Hf120 9.36 2.97 13.04; Cl121 9.43 -1.09 14.89"}, {"state": "YCl₃", "formula": "YCl₃", "bonded_neighbours_Å": {"Y1": "Cl3 2.44, Cl4 2.44, Cl2 2.44"}, "bader_charges_e": {"Y1": 2.15, "Cl2": -0.72, "Cl3": -0.72, "Cl4": -0.72}, "homo_lumo_gap_eV": {"r²SCAN+rVV10": 4.84, "HSE06-D3(BJ)": 5.5}, "positions_Å": "Y1 7.62 8.11 7.67; Cl2 9.96 8.35 7.01; Cl3 6.05 7.00 6.18; Cl4 6.86 9.00 9.81"}]}, "run_times": ["r²SCAN+rVV10 relaxation in our DFT code, with the learned potential PET-MAD choosing the steps, 3 runs (120 to 121 atoms): 65 to 136 s each on 16 vCPUs (AMD EPYC, Intel Xeon).", "r²SCAN+rVV10 single point in our DFT code, with a search for lower electronic states, 3 runs (120 to 121 atoms): 198 to 485 s each on 16 vCPUs (AMD EPYC, Intel Xeon).", "search for low forms with the learned potential PET-MAD and D3(BJ), 4 runs (121 to 122 atoms): 1,667 to 3,117 s each on 16 vCPUs (AMD EPYC).", "search for low forms with the learned potential PET-MAD and D3(BJ) (120 atoms): 2,345 s on 32 vCPUs (AMD EPYC).", "rev-vdW-DF2 single point in our DFT code, with a search for lower electronic states, 2 runs (120 to 121 atoms): 75 to 156 s each on 16 vCPUs (AMD EPYC, Intel Xeon).", "RPBE single point in our DFT code, with a search for lower electronic states, 2 runs (120 to 121 atoms): 55 to 60 s each on 16 vCPUs (AMD EPYC).", "HSE06-D3(BJ) single point in our DFT code, with a search for lower electronic states (120 atoms): 18 s on one H200.", "ωB97M-V single point in our DFT code, with a search for lower electronic states (120 atoms): 44 s on one H200.", "search for a molecule's low forms with the learned potential OrbMol-v2, 2 runs (4 to 5 atoms): 9 to 20 s each on 8 vCPUs (AMD EPYC, Intel Xeon).", "r²SCAN+rVV10 relaxation of a molecule in our DFT code, with the learned potential OrbMol-v2 choosing the steps, 2 runs (4 to 5 atoms): 17 s each on 16 vCPUs (AMD EPYC).", "r²SCAN+rVV10 single point of a molecule in our DFT code, with a search for lower electronic states, 2 runs (4 to 5 atoms): 41 to 63 s each on 8 vCPUs (AMD EPYC, Intel Xeon).", "rev-vdW-DF2 single point of a molecule in our DFT code, with a search for lower electronic states, 2 runs (4 to 5 atoms): 23 to 49 s each on 8 vCPUs (AMD EPYC).", "RPBE single point of a molecule in our DFT code, with a search for lower electronic states, 2 runs (4 to 5 atoms): 12 to 13 s each on 8 vCPUs (AMD EPYC, Intel Xeon).", "HSE06-D3(BJ) single point of a molecule in our DFT code, with a search for lower electronic states (5 atoms): 12 s on one H100.", "ωB97M-V single point of a molecule in our DFT code, with a search for lower electronic states (5 atoms): 16 s on one H200.", "HSE06-D3(BJ) single point in our DFT code, with a search for lower electronic states (121 atoms): 40 s on one H100.", "ωB97M-V single point in our DFT code, with a search for lower electronic states (121 atoms): 66 s on one H100.", "HSE06-D3(BJ) single point of a molecule in our DFT code, with a search for lower electronic states (4 atoms): 29 s on 8 vCPUs (Intel Xeon).", "ωB97M-V single point of a molecule in our DFT code, with a search for lower electronic states (4 atoms): 134 s on 8 vCPUs (AMD EPYC)."]}